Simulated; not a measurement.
{"formula": "CsPbBr3", "space_group": "Pnma", "property": "the band gap in the modified Becke–Johnson potential, a semilocal stand-in for a hybrid", "method": {"name": "the mBJ potential, starting from the crystal as relaxed in r²SCAN+rVV10", "program": "VASP 6.6.1", "run_in": "mBJ", "in_general": "Tran and Blaha's potential (2009) is made for gaps. It is self-consistent on the ground state's structure and magnetic order, without spin–orbit coupling. In our tests against measured gaps, it erred by 0.2 eV without bias for 29 common s–p semiconductors, where r²SCAN was 0.55 too low. mBJ averaged 0.7 too low for wide-gap insulators, 0.4 for empty d shells and 1.3 for copper(I). Open d shells can be far off. VASP gives the potential and its levels, and our own scripts find the band edges.", "caveats": ["The authors of mBJ fitted its two parameters to the measured band gaps of 23 solids, and this crystal may have been among them."]}, "values": {"band_gap_in_mBJ_in_eV": 2.89, "excess_of_the_least_direct_gap_over_the_band_gap_in_mBJ_in_eV": 0}, "structure": {"cell": {"a": 8.434, "b": 11.736, "c": 7.909}, "sites": [["Cs", "4c", 0.0727, 0.25, 0.4746], ["Pb", "4a", 0, 0, 0], ["Br", "4c", 0.4958, 0.25, 0.57], ["Br", "8d", 0.196, 0.5362, 0.6891]], "relaxed_in": "r²SCAN+rVV10", "starting_structure": "a measured one from the Crystallography Open Database"}, "notes_on_the_results": {"notes": ["Band gap in mBJ, by VASP, on the structure that r²SCAN+rVV10 gave: 2.89 eV, direct, at Γ.", "The potential's strength c, which follows from the cell's mean of |∇ρ|/ρ, is 1.33. Becke and Johnson's own potential has c = 1.", "Band gap in r²SCAN+rVV10 itself, by our DFT code in the ground state: 2.34 eV, direct, at Γ."]}, "run_times": {"this_calculation": ["VASP, mBJ ground state and band-edge search (20 atoms, 18 k-points): 2.4 h on 16 vCPUs (Intel Xeon)."]}}